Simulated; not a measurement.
{"what": "The passage of one Ta atom through monolayer 1H-WSe₂ with no defect, at 6% biaxial tension.", "series": ["Metals through monolayer 1H-WSe₂ with no defect, at 6% biaxial tension (the metal changes)", "Ta through monolayer 1H-WSe₂ with no defect, under biaxial tension (the strain changes)"], "method": "Plane-wave PAW DFT in our DFT code, with a smooth cutoff about 450 eV, Gaussian smearing of 0.01 eV, a dipole correction and a search for lower electronic states at each minimum and top. Structures, and every value that names no other method, are from r²SCAN+rVV10 on Γ alone, at its own lattice constant. The values of HSE06+rVV10, rev-vdW-DF2, RPBE are single points at those structures, and not their own minima or saddles. HSE06's rVV10 has our DFT code's own fitted damping. RPBE has no dispersion. Each value under energies includes the change that r²SCAN+rVV10 gave on a Γ-centred 3×3 k-mesh. The periodic cell is neutral, with one guest, and the sheet free-standing, with no substrate, metal film or field. Energies are static, with no zero-point or thermal terms, and with collinear spin and no spin–orbit coupling.", "search": "The learned potential PET-MAD-S 1.6 proposed the structures: it dropped the atom on up to ten spots of each face (or of one, where they're alike) and put it at 16 random places in the sheet, all within 2.6 Å of the cell's middle, and relaxed 8 ways through, of which 2 had their minima relaxed in DFT. The minima and tops given here were then relaxed in r²SCAN+rVV10, with every atom free and the cell fixed, the tops by a climbing elastic band. The atom was also dropped on any of the usual sites that those lacked, and straight over the potential's best landing, in r²SCAN+rVV10 itself. The path is the lowest over all those hops, which may be joined through copies by symmetry. Hops that looked far lower than the highest weren't climbed. No path was tried on which the atom stays behind in place of one of the sheet's, so a lower route may exist.", "lab_check": "The barriers are unchecked, as we found no measured one for a metal's passage through a known opening. Against related measurements, mostly on supported sheets or bulk crystals, r²SCAN+rVV10 missed two of our marks. Taking a top under the free atom's energy plus 0.3 eV as passable, it gave 4 of 5 reported outcomes (3 of them inferred with DFT's help), but not the only one that was blocked, Au at bilayer silica. For K on graphene it gave a binding 46% (0.46 eV) stronger, and a height just over 7% lower, than those on graphite, against marks of 25% and 7%. It met our marks on 6 bond lengths in graphene's holes (1.2% off on average; 4 are EXAFS fits of N-doped carbon powders) and on adatoms' sites and magnetism (5 of 6 right, but not Co's site).", "known_errors": "The search can miss a lower path or minimum. A second one, with other random starts and twice the effort, moved 5 of 58 random cases' barriers by over 0.1 eV: one down by 0.4 eV (53%), and four up by 8 to 14%. Another learned potential led DFT to a barrier over 0.1 eV lower in 2 of 27 (by 4 to 5%), and to such a deeper minimum in 1 of 28 (by 7% of its binding). Cells about twice as large moved 10 barriers by 0.05 eV on average (1.5% of their mean, but 45% of the smallest), and their binding energies by up to 7%, though the cases that depend most on the k-mesh weren't among them. In 4 cases VASP, on the same structures, differed by up to 0.02 eV in the barrier (at most 8%) and up to 0.13 eV in the binding energy (29% of that one).", "definitions": "A minimum counts if the guest has pulled none of the sheet's atoms from its place, or else only where no other was found. A landing is the lowest such one that an atom dropped from that side relaxed into, which can lie within the sheet, or at which the proposed paths stopped at over 2.2 Å from the middle on that side, if the way from there has the same top. A barrier is the path's top over that landing, so it leaves out the energy to get away again afterwards. The binding energy is the free atom's and the empty sheet's, less that of the deepest minimum that counts, which needn't lie on the path. A height is over the sheet's middle plane, as that lies about the atom. The solid metal is bcc Ta.", "empty_sheet": {"cell": "W27Se54", "unstrained_lattice_constant_A": 3.299, "faces_are_alike": true, "widest_straight_channel_radius_to_the_nuclei_A": 2.02, "cell_moment_muB": {"r²SCAN+rVV10": 0.0, "HSE06+rVV10": 0.0, "rev-vdW-DF2": 0.0, "RPBE": 0.0}, "highest_filled_and_lowest_empty_level_from_the_upper_vacuum_eV": {"r²SCAN+rVV10": [-5.33, -4.56], "HSE06+rVV10": [-5.57, -4.47]}}, "free_atom_moment_muB": {"r²SCAN+rVV10": 3.0, "HSE06+rVV10": 3.0, "rev-vdW-DF2": 3.0, "RPBE": 3.0}, "outcome": "A trap lies on the path, out of which the atom has to climb about 4.8 eV in r²SCAN+rVV10, more than the barrier from above. A negative barrier means that those single points put the top's structure under the landing's, so that they show no barrier at that structure. In its deepest minimum the guest has opened a bond of the sheet, and pushed one W 1.7 Å from its site. That minimum still counts, as each atom keeps at least half of its bonds.", "energies": {"barrier_from_above_eV": {"r²SCAN+rVV10": 0.02, "HSE06+rVV10": 0.02, "rev-vdW-DF2": -0.09, "RPBE": -0.02}, "binding_energy_eV": {"r²SCAN+rVV10": 7.18, "HSE06+rVV10": 7.81, "rev-vdW-DF2": 6.74, "RPBE": 5.69}, "top_over_the_free_atom_eV": {"r²SCAN+rVV10": -2.34, "HSE06+rVV10": -2.34, "rev-vdW-DF2": -2.15, "RPBE": -1.39}, "top_over_the_deepest_minimum_eV": {"r²SCAN+rVV10": 4.84, "HSE06+rVV10": 5.47, "rev-vdW-DF2": 4.59, "RPBE": 4.31}, "deepest_minimum_over_the_solid_metal_eV": {"r²SCAN+rVV10": 1.12}, "top_over_the_solid_metal_eV": {"r²SCAN+rVV10": 5.96}}, "agreement": {"barrier_from_above": "The 4 functionals span 0.11 eV, and differ in sign.", "binding_energy": "The 4 functionals span 2.12 eV (30% of r²SCAN+rVV10's value), and agree on the sign.", "top_over_the_free_atom": "The 4 functionals span 0.95 eV (41% of r²SCAN+rVV10's value), and agree on the sign."}, "landing_from_above": {"height_A": 3.04, "nearest_neighbours_A": {"Se": [2.6, 2.6, 2.6], "W": [3.01]}, "guest_hirshfeld_moment_muB": 2.72, "guest_bader_charge_e": 0.84, "largest_move_of_a_sheet_atom_A": 0.11, "cell_moment_muB": {"r²SCAN+rVV10": 3.0, "HSE06+rVV10": 3.0, "rev-vdW-DF2": 3.12, "RPBE": 3.0}, "about_the_moments": "On the finer k-mesh r²SCAN+rVV10 gives the cell 3.22 μB, so these moments, and the splitting of any levels, come partly from the coarser one.", "highest_filled_and_lowest_empty_level_from_the_upper_vacuum_eV": {"r²SCAN+rVV10": [-4.58, -4.42], "HSE06+rVV10": [-4.73, -4.37]}}, "deepest_minimum": {"height_A": -0.0, "nearest_neighbours_A": {"Se": [2.57, 2.57, 2.69, 2.69, 2.79, 2.79], "W": [2.67, 2.69, 2.9]}, "guest_hirshfeld_moment_muB": 0.16, "guest_bader_charge_e": 1.43, "sheet_bonds_opened": ["Se–W from 2.58 to 4.38 Å", "Se–W from 2.58 to 4.38 Å"], "sheet_bonds_made": ["Se–W from 4.34 to 2.69 Å", "Se–W from 4.34 to 2.69 Å"], "largest_move_of_a_sheet_atom_A": 1.69, "cell_moment_muB": {"r²SCAN+rVV10": 1.0, "HSE06+rVV10": 1.0, "rev-vdW-DF2": 1.0, "RPBE": 1.0}, "highest_filled_and_lowest_empty_level_from_the_upper_vacuum_eV": {"r²SCAN+rVV10": [-5.1, -4.58], "HSE06+rVV10": [-5.31, -4.49]}}, "top_of_the_path": {"height_A": 2.77, "nearest_neighbours_A": {"Se": [2.48, 2.5, 2.61], "W": [2.76]}, "guest_hirshfeld_moment_muB": 2.27, "guest_bader_charge_e": 0.95, "largest_move_of_a_sheet_atom_A": 0.27, "cell_moment_muB": {"r²SCAN+rVV10": 3.0, "HSE06+rVV10": 3.0, "rev-vdW-DF2": 3.0, "RPBE": 3.0}, "about_the_moments": "On the finer k-mesh r²SCAN+rVV10 gives the cell 3.22 μB, so these moments, and the splitting of any levels, come partly from the coarser one.", "highest_filled_and_lowest_empty_level_from_the_upper_vacuum_eV": {"r²SCAN+rVV10": [-4.49, -4.3], "HSE06+rVV10": [-4.61, -4.19]}, "energy_of_bending_the_sheet_alone_eV": 0.59}, "path": {"about": "From above to below, in r²SCAN+rVV10, without the finer mesh. Energies count from the landing from above, and the images' include the smearing's entropy.", "steps": [{"minimum_eV": 0.0, "height_A": 3.04, "nearest_neighbours_A": {"Se": [2.6, 2.6, 2.6], "W": [3.01]}}, {"hop": "climbed", "top_eV": 0.06, "images_height_A": [3.04, 2.77, 1.9, 0.95, 0.07, 0.04, 0.3], "images_eV": [0.0, 0.06, -1.26, -1.97, -4.07, -3.21, -2.6], "images_cell_moment_muB": [3.0, 3.0, 1.0, 1.0, 1.0, 1.0, 3.0], "its_dips_relaxed": [{"minimum_eV": -4.72, "height_A": 0.0, "nearest_neighbours_A": {"Se": [2.57, 2.57, 2.7, 2.7, 2.79, 2.79], "W": [2.67, 2.69, 2.9]}}]}, {"minimum_eV": -2.6, "height_A": 0.3, "nearest_neighbours_A": {"W": [2.59, 2.63, 2.63], "Se": [2.6, 2.6, 2.69, 2.7, 2.7, 2.81]}}, {"hop": "climbed", "top_eV": -2.6, "images_height_A": [0.3, 0.3, 0.16, 0.11, 0.08, -0.03, -0.05, -0.01, -0.0], "images_eV": [-2.6, -2.6, -3.02, -3.28, -3.43, -3.41, -3.63, -4.5, -4.72], "images_cell_moment_muB": [3.0, 1.0, 1.0, 1.0, 1.0, 1.0, 1.0, 1.0, 1.0]}, {"minimum_eV": -4.72, "height_A": -0.0, "nearest_neighbours_A": {"Se": [2.57, 2.57, 2.69, 2.69, 2.79, 2.79], "W": [2.67, 2.69, 2.9]}}, {"hop": "climbed", "top_eV": -2.6, "images_height_A": [-0.0, 0.03, 0.03, 0.02, -0.0, 0.03, -0.13, -0.3, -0.3], "images_eV": [-4.72, -4.16, -3.41, -3.32, -3.33, -3.39, -3.19, -2.6, -2.6], "images_cell_moment_muB": [1.0, 1.0, 1.0, 1.0, 1.0, 1.0, 1.0, 1.0, 3.0], "its_dips_relaxed": [{"minimum_eV": -4.72, "height_A": 0.0, "nearest_neighbours_A": {"Se": [2.57, 2.57, 2.69, 2.7, 2.79, 2.79], "W": [2.67, 2.69, 2.9]}}]}, {"minimum_eV": -2.6, "height_A": -0.3, "nearest_neighbours_A": {"W": [2.59, 2.63, 2.63], "Se": [2.6, 2.6, 2.69, 2.7, 2.7, 2.81]}}, {"hop": "a copy of another by symmetry", "top_eV": 0.06, "images_height_A": [-0.3, -0.04, -0.07, -0.95, -1.9, -2.77, -3.04], "images_eV": [-2.6, -3.21, -4.07, -1.97, -1.26, 0.06, 0.0], "images_cell_moment_muB": [3.0, 1.0, 1.0, 1.0, 1.0, 3.0, 3.0], "its_dips_relaxed": [{"minimum_eV": -4.72, "height_A": -0.0, "nearest_neighbours_A": {"Se": [2.57, 2.57, 2.7, 2.7, 2.79, 2.79], "W": [2.67, 2.69, 2.9]}}]}, {"minimum_eV": 0.0, "height_A": -3.04, "nearest_neighbours_A": {"Se": [2.6, 2.6, 2.6], "W": [3.01]}}]}, "structures": {"about": "Cartesian positions in Å, from r²SCAN+rVV10, of the guest and of 24 of the sheet's atoms about its way.", "cell": [[15.737, 9.086, 0.0], [-15.737, 9.086, 0.0], [0.0, 0.0, 17.0]], "empty": ["W 5.25 -1.01 0.00", "W 3.50 2.02 0.00", "Se 5.25 1.01 1.60", "Se 5.25 1.01 -1.60", "W 0.00 2.02 0.00", "Se 1.75 1.01 1.60", "Se 1.75 1.01 -1.60", "Se 0.00 4.04 1.60", "Se 0.00 4.04 -1.60", "W 0.00 -4.04 0.00", "Se 1.75 -5.05 1.60", "Se 1.75 -5.05 -1.60", "W -1.75 -1.01 0.00", "Se 0.00 -2.02 1.60", "Se 0.00 -2.02 -1.60", "W 3.50 -4.04 0.00", "W 1.75 -1.01 0.00", "Se 3.50 -2.02 1.60", "Se 3.50 -2.02 -1.60", "Se -3.50 -2.02 1.60", "Se -3.50 -2.02 -1.60", "W -3.50 2.02 0.00", "Se -1.75 1.01 1.60", "Se -1.75 1.01 -1.60"], "landing_from_above": ["Ta 1.75 -1.01 3.13", "W 5.31 -0.96 0.01", "W 3.57 2.04 0.01", "Se 5.30 1.04 1.62", "Se 5.27 1.02 -1.61", "W -0.07 2.05 0.01", "Se 1.75 1.11 1.62", "Se 1.75 1.00 -1.52", "Se -0.02 4.07 1.60", "Se -0.01 4.04 -1.60", "W 0.01 -4.12 0.01", "Se 1.75 -5.10 1.62", "Se 1.75 -5.08 -1.61", "W -1.80 -0.96 0.01", "Se -0.09 -2.07 1.62", "Se 0.01 -2.02 -1.52", "W 3.48 -4.11 0.01", "W 1.75 -1.01 0.11", "Se 3.58 -2.07 1.62", "Se 3.49 -2.01 -1.52", "Se -3.53 -2.02 1.60", "Se -3.50 -2.01 -1.60", "W -3.51 2.03 0.00", "Se -1.80 1.04 1.62", "Se -1.77 1.02 -1.61"], "deepest_minimum": ["Ta 0.33 -0.29 0.00", "W 5.60 -1.29 0.00", "W 3.45 2.44 0.00", "Se 5.12 0.93 1.56", "Se 5.12 0.93 -1.56", "W 0.03 2.38 0.00", "Se 1.77 1.28 1.65", "Se 1.77 1.28 -1.65", "Se 0.00 4.25 1.67", "Se 0.00 4.25 -1.67", "W -0.13 -4.14 0.00", "Se 1.72 -5.01 1.60", "Se 1.72 -5.01 -1.60", "W -2.15 -1.29 0.00", "Se -0.32 -2.16 1.65", "Se -0.32 -2.16 -1.65", "W 3.56 -4.12 0.00", "W 3.22 -0.18 0.00", "Se 3.73 -2.10 1.61", "Se 3.73 -2.10 -1.61", "Se -3.76 -2.18 1.68", "Se -3.76 -2.18 -1.68", "W -3.45 1.95 0.00", "Se -1.65 0.92 1.55", "Se -1.65 0.92 -1.55"], "top_of_the_path": ["Ta 1.58 -0.93 2.89", "W 5.30 -0.98 0.02", "W 3.59 2.06 0.00", "Se 5.30 1.04 1.61", "Se 5.27 1.01 -1.61", "W -0.08 2.07 0.03", "Se 1.79 1.23 1.65", "Se 1.74 1.02 -1.50", "Se -0.02 4.10 1.61", "Se -0.02 4.05 -1.60", "W 0.01 -4.16 0.00", "Se 1.75 -5.12 1.62", "Se 1.76 -5.08 -1.62", "W -1.83 -0.95 0.04", "Se -0.19 -2.18 1.70", "Se 0.03 -2.00 -1.45", "W 3.49 -4.13 0.02", "W 1.79 -0.97 0.14", "Se 3.58 -2.07 1.66", "Se 3.49 -2.03 -1.50", "Se -3.56 -2.03 1.61", "Se -3.50 -2.01 -1.59", "W -3.51 2.03 0.01", "Se -1.80 1.04 1.64", "Se -1.77 1.02 -1.59"]}, "run_times": ["relaxation with r²SCAN+rVV10 in our DFT code (3 atoms): 8 s on 8 vCPUs (AMD EPYC).", "starting structures, relaxed by the learned potential PET-MAD-S 1.6 (81 atoms): 40 s on 4 vCPUs (AMD EPYC).", "r²SCAN+rVV10 relaxations in our DFT code, with searches for lower electronic states, 14 runs (81 to 82 atoms): 154 to 2,277 s each on 16 vCPUs (AMD EPYC, AMD EPYC 9755, Intel Xeon, Intel Xeon 6975P-C).", "a search for resting places and paths, by the learned potential PET-MAD-S 1.6 (82 atoms): 2,729 s on 8 vCPUs (AMD EPYC).", "r²SCAN+rVV10 climbing elastic band in our DFT code, with a search for lower electronic states at its top, 5 runs (82 atoms): 3,574 to 6,267 s each on 16 vCPUs (AMD EPYC, Intel Xeon, Intel Xeon 6975P-C).", "single points in our DFT code, with searches for lower electronic states, by r²SCAN+rVV10, rev-vdW-DF2, RPBE, 5 runs (1 to 82 atoms): 84 to 2,809 s each on 16 vCPUs (AMD EPYC, AMD EPYC 9755, Intel Xeon).", "HSE06+rVV10 single point in our DFT code, started from r²SCAN+rVV10's, with searches for lower electronic states, 3 runs (82 atoms): 51 to 106 s each on one H100.", "single points in our DFT code, with searches for lower electronic states, by r²SCAN+rVV10 (81 atoms): 374 s on 16 vCPUs (AMD EPYC 9755).", "HSE06+rVV10 single point in our DFT code, started from r²SCAN+rVV10's, with searches for lower electronic states, 2 runs (1 to 81 atoms): 16 to 50 s each on one H200.", "r²SCAN+rVV10 relaxation of the solid metal in our DFT code (1 atoms): 20 s on 8 vCPUs (AMD EPYC)."]}